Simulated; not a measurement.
{"material": "amorphous Sb₂₈Ge₂₂Si₂₀Te₃₀", "nominal_atomic_percent": {"Ge": 22.0, "Sb": 28.0, "Si": 20.0, "Te": 30.0}, "how_its_cells_were_made": "A learned potential (a NEP) cooled 6 melts of about 100 atoms (starting temperature 1200 K) at 0.7 K/ps, under 0.3 GPa, and another, PET-MAD, annealed them. VASP, in r²SCAN+rVV10 without spin, then relaxed each glass's atoms and volume at 0 K. The melts were cooled under a load, which was chosen to bring six trial glasses near their measured densities. So fast a quench leaves more disorder than a real glass has, and the composition may really crystallise or unmix.", "cell": "Number 5 of 6. One cell's values scatter about the glass's.", "atoms_in_the_cell": {"Ge": 22, "Sb": 28, "Si": 20, "Te": 30}, "structure": {"method": "A learned potential's quench, last relaxed in r²SCAN+rVV10 by our DFT code.", "cubic_cell_side_angstrom": 14.456, "positions_angstrom": {"Ge": [[0.33, 3.28, 10.65], [5.69, 13.05, 13.79], [14.14, 13.98, 12.37], [9.02, 5.81, 13.84], [2.57, 4.51, 5.18], [2.85, 3.52, 10.72], [5.19, 9.42, 10.73], [6.24, 12.9, 3.95], [12.98, 2.46, 3.78], [10.94, 12.42, 10.31], [9.14, 12.48, 12.01], [9.92, 14.22, 13.55], [13.22, 12.0, 11.27], [6.79, 12.95, 11.51], [13.08, 6.67, 12.66], [9.27, 13.46, 1.4], [3.05, 1.01, 10.99], [12.87, 10.27, 13.02], [11.05, 5.83, 8.6], [9.93, 10.99, 1.23], [7.14, 9.21, 13.99], [2.62, 4.62, 1.7]], "Sb": [[3.7, 0.45, 13.56], [0.44, 11.51, 9.24], [7.29, 5.57, 11.76], [10.86, 5.2, 2.84], [9.87, 3.94, 6.92], [12.4, 0.53, 14.12], [1.55, 13.1, 14.14], [4.28, 6.96, 5.4], [14.0, 9.71, 3.75], [13.71, 8.63, 6.48], [1.08, 6.01, 3.4], [6.73, 11.12, 9.35], [8.29, 13.85, 8.19], [4.15, 7.75, 8.98], [8.61, 5.8, 5.14], [10.64, 8.31, 1.77], [0.63, 14.26, 8.27], [1.47, 5.53, 7.41], [0.11, 8.43, 14.1], [3.91, 4.43, 8.48], [7.08, 10.0, 6.42], [6.81, 7.24, 6.9], [10.77, 0.44, 9.34], [5.02, 10.61, 0.43], [12.54, 0.45, 7.07], [6.86, 0.88, 10.21], [9.19, 2.85, 2.36], [7.95, 7.37, 1.38]], "Si": [[6.04, 7.82, 12.36], [6.5, 2.68, 6.63], [12.4, 12.48, 6.18], [9.64, 10.18, 6.79], [10.71, 8.79, 10.29], [10.71, 9.23, 12.57], [3.58, 4.82, 12.6], [3.06, 7.67, 3.19], [2.44, 0.96, 3.18], [12.93, 10.79, 7.71], [12.12, 3.11, 13.84], [13.01, 4.33, 12.01], [9.07, 10.58, 13.45], [4.56, 0.26, 9.23], [10.86, 10.57, 8.78], [0.65, 0.86, 10.65], [3.95, 7.09, 13.19], [9.84, 3.53, 14.34], [10.95, 7.25, 13.73], [2.19, 8.51, 12.55]], "Te": [[3.14, 9.23, 6.77], [5.68, 3.84, 13.58], [12.46, 11.69, 0.74], [8.81, 7.31, 9.55], [10.78, 0.57, 2.96], [4.08, 1.82, 7.16], [12.42, 4.82, 5.12], [8.49, 1.87, 12.99], [10.86, 4.15, 10.75], [10.91, 8.17, 5.87], [4.49, 6.52, 1.26], [6.74, 14.28, 1.62], [13.24, 4.08, 1.49], [1.8, 7.18, 10.43], [7.94, 0.85, 5.78], [2.36, 10.07, 3.3], [3.6, 13.55, 4.37], [4.17, 2.57, 2.29], [0.97, 2.11, 4.94], [13.01, 7.75, 10.21], [7.5, 3.87, 8.58], [13.96, 3.67, 8.21], [14.13, 12.47, 4.39], [4.43, 12.4, 8.21], [10.05, 12.15, 5.25], [1.52, 4.13, 13.87], [0.54, 0.51, 1.6], [6.31, 4.2, 4.58], [6.18, 10.34, 2.99], [3.15, 10.75, 11.86]]}}, "density": {"method": "The volume that VASP's r²SCAN+rVV10 gave after the learned potential's quench.", "known_error": "It was about 4% under the measured density in 32 chalcogenide glasses and films.", "g_per_cm3": 5.17}, "thermal_conductivity": {"method": "Calculated by the harmonic theory of Allen and Feldman, in r²SCAN+rVV10 without spin, by our plane-wave PAW DFT code. That relaxed the cell's atoms again at its volume, to 0.003 eV/Å, and found its force constants by perturbation theory, at 300 eV and Γ. They were interpolated to 4×4×4 wavevectors. The long-ranged forces of the Born charges are left out in this cell, where the filled and empty levels at that k-point, which may be a defect's, lie within 0.5 eV, and the levels there are smeared by 0.05 eV. A mode's diffusivity sums its couplings to the others by the heat flux, and we gave that sum's delta function a Gaussian's standard deviation of 0.41 meV, which is four spacings of the lower half of the modes. The modes have Bose–Einstein statistics, and the structure is frozen at every temperature. Anharmonicity, the long free paths of sound waves, any electrons' heat and a film's interfaces are left out.", "known_error": "It usually reads low, and it failed its check on changes. For about 35 chalcogenide glasses and films at room temperature, it gave a median of about 0.75 of the measured value, and 0.6 to 1.15 for eight in ten. Most bulk selenides read about 0.7, as did Ge₂Sb₂Te₅, the best-measured film, while one laboratory's films and two Te-rich glasses mostly read high. It followed the changes among bulk Ge–Ga–Se glasses, but among like tellurides it did worse than assuming none. Other temperatures are unchecked, and many such glasses soften or crystallise below 600 K.", "at_300_k_w_per_m_k": 0.155, "along_x_y_and_z_at_300_k_w_per_m_k": [0.163, 0.164, 0.137], "by_temperature_w_per_m_k": {"100 K": 0.141, "150 K": 0.149, "200 K": 0.152, "250 K": 0.154, "300 K": 0.155, "400 K": 0.155, "500 K": 0.156, "600 K": 0.156}}, "run_times": ["r²SCAN+rVV10 relaxation, perturbation theory and Allen–Feldman sums in our DFT code (100 atoms): 789 s on 16 vCPUs (AMD EPYC)."]}